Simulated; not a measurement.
{"formula": "Cs3LiNp3S8", "space_group": "R-3m", "property": "magnetic ground state among collinear orders", "method": {"name": "r²SCAN+rVV10", "program": "dft", "known_error": "On compounds of Ce, Yb and the actinides in our tests, it told rightly whether a magnet has a net moment or is an antiferromagnet in 29 of 41, and gave moments to 30 of 43 that have no magnetic order."}, "notes": ["The moments are spins alone, and a site's is that within a sphere whose radius is about 0.4 of its atom's shortest bond.", "A label such as S2 counts that element's sites, in the structure's order.", "A partly filled 5f shell has several states in r²SCAN, and a calculation can end in one that is up to 0.1 eV per atom above the lowest, with another gap and another ranking of the magnetic orders.", "The moments on neptunium are the spins alone, without the orbital moment, which opposes the spin and is usually as large or larger. The real moments on neptunium, and their order, may be quite different, or they may vanish.", "The fillings of the 5f orbitals in these states weren't compared, so some of the difference between them may not be a coupling of the spins.", "r²SCAN puts the filled 5f levels of neptunium too high and the empty ones too low, so the real gap may be much wider than r²SCAN's."], "caution": "Some of these results are doubtful; see the notes after them.", "values": {"magnetic_order": "antiferromagnetic", "kind_of_order_is_decided_in_this_method": true, "net_moment_μB_per_formula_unit": 0.0, "site_moments_μB": {"Np": [2.92, -2.92], "S2": [0.07, -0.07, 0.0]}, "list_of_orders": [{"order": "the ground state's order (spins opposed in 2/3 of the Np–Np pairs at 4.03 Å, 1/3 at 6.98 Å and 1/3 at 8.35 Å)", "energy_meV_per_magnetic_atom": -40}, {"order": "spins opposed in 2/3 of the Np–Np pairs at 4.03 Å, 2/3 at 6.98 Å and 2/3 at 8.35 Å", "energy_meV_per_magnetic_atom": -35}, {"order": "spins opposed in none of the Np–Np pairs at 4.03 Å, none at 6.98 Å and all at 8.35 Å", "energy_meV_per_magnetic_atom": -0.1}, {"order": "parallel spins", "energy_meV_per_magnetic_atom": 0}]}, "structure": {"cell": {"a": 8.057, "c": 24.097}, "sites": [["Cs", "9d", 0.5, 0, 0.5], ["Li", "3a", 0, 0, 0], ["Np", "9e", 0.5, 0, 0], ["S", "6c", 0, 0, 0.2715], ["S", "18h", 0.1603, 0.8397, 0.6082]], "relaxed_in": "r²SCAN+rVV10", "starting_structure": "a calculated one from the Alexandria database"}, "ground_state": {"method": "r²SCAN+rVV10", "program": "dft", "energy_above_hull_meV_per_atom": 37}, "notes_on_the_results": {"notes": ["By their coarse meshes of k-points, the list's energies can be several meV off.", "Spins are opposed in 2/3 of the Np–Np pairs at 4.03 Å. The spins form (110) layers 2.0 Å apart, two up and two down.", "This is the lowest state found from five collinear starts. The list's distances and energies, per Np, are from rougher runs with fewer k-points, on the structure relaxed from parallel spins. With the two compared states relaxed and with the full k-points, this state lies 68 meV per Np below parallel spins. The list leaves out the state without moments, which lies at +1984.", "Its bands and formation energy have no values with spin–orbit coupling, since the further runs for that didn't find the crystal's gap again, even without the coupling.", "The sizes of their spin moments in μB with the coupling, and in brackets without it, are: Np 2.76 (2.92)."]}}